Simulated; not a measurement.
{"formula": "Ba4CaCu2Fe4F28", "space_group": "C2", "property": "orbital make-up of the electronic states", "method": {"name": "r²SCAN+U (U = 3 eV on Cu and 2.5 eV on Fe), with Löwdin's projections of the states", "program": "our DFT code", "known_error": "In our tests on eleven compounds of Cr to Ni, VASP's U, which acts on other orbitals than our DFT code's, gave the d states 1 to 9 points more of the valence edge, in one made the lowest empty state another band's, and moved the d states' centre up by up to 0.4 eV and the anion's p down by up to 0.6 in the five where those were compared, while another choice of orbitals often changes a share by 10 to 60% of itself."}, "notes": ["Our DFT code projects the states on free atoms' orbitals, made orthogonal by Löwdin's method, and our own script averages over energy, so counts and shares are approximate.", "A shell's centre is the mean energy of the middle 80% of its filled states, over all its element's atoms, and its marks are the means around their 10% and 90% points. Its count includes its share of the bonds, so a formally empty shell has one too.", "What a shell has below the lowest energy that is counted, as in the 2s bands of N, O and F, is left out, so its count can be short.", "Energies are from the valence-band top, and states are counted down to −12 eV, or −17 for Ba 5p. A shell may have gaps between its marks, so its centre is a mean and needn't be a level. Weight in a distant band can pull a mark far out, and the centre too.", "The U lowers the filled states of the shell that it acts on and raises the empty ones, so these figures depend on its size.", "The shares of the highest filled and the lowest empty state are means over any states that are degenerate with them. Those within 0.3 eV can differ, since a flatter band nearby can outweigh that state.", "The rest of the states lies in shells that aren't named, such as most elements' outer s, or in no orbital, as between the atoms. Most metals' empty p shells aren't projected on, so their neighbours' counts and shares take in part of that weight.", "The empty d shells of Ba and Ca are projected on for the shares, and not for the counts.", "The d shells of Ba and Ca are wide enough to take in part of the neighbours' states, so their weight in the filled states can be too high.", "These states are calculated without spin–orbit coupling, which would split Ba 5p.", "The remaining notes are on the crystal's structure and ground state.", "In our tests on five chlorides and bromides, the gap in r²SCAN with a U was up to 1.5 eV too narrow. We have tested no fluoride, whose gap may be several eV too narrow.", "r²SCAN+U can choose the wrong magnetic order, or give one to a crystal that really has none."], "caution": "The crystal's structure or ground state is in some doubt; see the notes after the results.", "values": {"filled_shells": {"Ba 5p": {"electrons_per_atom": 6.0, "centre_eV": -9.6, "lower_mark_eV": -10.0, "upper_mark_eV": -8.4}, "Cu 3d": {"electrons_per_atom": 8.8, "centre_eV": -4.82, "lower_mark_eV": -6.4, "upper_mark_eV": -2.0}, "Fe 3d": {"electrons_per_atom": 5.5, "centre_eV": -5.45, "lower_mark_eV": -7.0, "upper_mark_eV": -1.6}, "F 2p": {"electrons_per_atom": 5.7, "centre_eV": -2.71, "lower_mark_eV": -5.0, "upper_mark_eV": -1.2}}, "shares_within_0.3_eV_of_the_valence_band_top_percent": {"F 2p": 72, "Fe 3d": 24, "Cu 3d": 1, "Ba 5d": 1, "the rest": 2}, "shares_within_0.3_eV_of_the_conduction_band_bottom_percent": {"Cu 3d": 51, "F 2p": 44, "Fe 3d": 2, "the rest": 3}, "shares_of_the_highest_filled_state_percent": {"F 2p": 73, "Fe 3d": 24, "Cu 3d": 1, "Ba 5d": 1, "the rest": 2}, "shares_of_the_lowest_empty_state_percent": {"Cu 3d": 51, "F 2p": 44, "Fe 3d": 2, "the rest": 3}, "other_spins_edge_below_the_valence_band_top_eV": 0.76, "other_spins_edge_above_the_conduction_band_bottom_eV": 0.11, "top_and_bottom_have_opposite_spins": false}, "structure": {"cell": {"a": 13.789, "b": 5.351, "c": 14.746, "beta": 91.49}, "sites": [["Ba", "4c", 0.1959, 0, 0.3792], ["Ba", "4c", 0.1925, 0.0854, 0.861], ["Ca", "2a", 0, 0.6152, 0], ["Cu", "4c", -0.0061, 0.5295, 0.7489], ["Fe", "4c", 0.1114, 0.0194, 0.6205], ["Fe", "4c", 0.1188, 0.0518, 0.1217], ["F", "4c", 0.0177, 0.0657, 0.4072], ["F", "4c", 0.0126, 0.9722, 0.9089], ["F", "4c", 0.0493, 0.4813, 0.8628], ["F", "4c", 0.0647, 0.5721, 0.3577], ["F", "4c", 0.069, 0.8122, 0.7317], ["F", "4c", 0.0847, 0.247, 0.229], ["F", "4c", 0.1242, 0.3322, 0.0412], ["F", "4c", 0.147, 0.7473, 0.5493], ["F", "4c", 0.1071, 0.3127, 0.7088], ["F", "4c", 0.1218, 0.7509, 0.1988], ["F", "4c", 0.1585, 0.8297, 0.0245], ["F", "4c", 0.1714, 0.2308, 0.5357], ["F", "4c", 0.2362, 0.9828, 0.6878], ["F", "4c", 0.251, 0.0926, 0.1594]], "relaxed_in": "r²SCAN+U (U = 3 eV on Cu and 2.5 eV on Fe)", "starting_structure": "a calculated one from the Materials Project"}, "ground_state": {"method": "r²SCAN+U", "program": "our DFT code", "energy_above_hull_meV_per_atom": 48, "magnetic_order": "ferromagnetic", "kind_of_order_is_decided_in_this_method": false}, "notes_on_the_results": {"notes": ["The highest energy at which Ba 5p holds most of the states is −9.16 eV, and the next band begins 1.85 eV above that.", "The remaining notes are on the crystal's structure and ground state.", "The crystal's relaxation moved far from the starting structure.", "The magnetic order is undecided, since the lowest states are too close to rank with confidence.", "The gap depends on the order: in r²SCAN+U and on the same k-points, another state, with opposed spins and no net moment, has a gap that is 0.05 eV wider.", "The electrons with a U may settle in several states, and this is the lowest that a search found in this cell."]}, "run_times": {"this_property": ["Our DFT code, r²SCAN+U single point with density of states, 2 runs (39 atoms, 108 k-points, 484-point k-mesh for the density of states, spin-polarised): 12 to 13 min each on 16 vCPUs (AMD EPYC).", "Of these, the runs added for the analysis of the shells (methods run: r²SCAN+U) used 3.3 vCPU-hours.", "Of these, the runs added for the analysis of the band edges (methods run: r²SCAN+U) used 3.4 vCPU-hours.", "A calculation may also rest on runs that weren't added for it."]}}